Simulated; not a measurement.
{"series": "dissociative adsorption, as the face changes (reaction: AsCl₃(g) → AsCl₂* + Cl*; crystal: Ge; cover of the other sites: H)", "what_changes": "the face", "about": "These values are gathered from the members' own records, and the series may have further members that aren't given here. A pair of members is compared in the methods that have both. The methods disagree on it if two put it in opposite orders, each by more than any stated margin, and it's otherwise too close to tell if one is within that margin. Signs are counted likewise. A percentage is null where the mean size is within the margin. Agreement between methods doesn't show that they're right.", "quantities": [{"quantity": "the barrier from the lowest earlier minimum on the surface to the saddle, in eV", "methods_and_checks": ["Plane-wave PAW DFT on slabs in the DFT code, with no zero-point terms. A learned potential proposed the structures, r²SCAN+rVV10 converged them, and any other method is a single point on those. This sort of step missed our check against measurements. Against 3 measured activation energies of hydrides' and HCl's sticking on Si(001) and Ge(001), with zero-point terms added and the lowest of our mechanisms for each, r²SCAN+rVV10 was off by 0.33 eV on average (98% of their mean size), and too low in each. On the same structures the error was 0.26 eV (77%) in HSE06-D3(BJ), 0.21 eV (62%) in rev-vdW-DF2, 0.19 eV (57%) in RPBE. An apparent activation energy of sticking is only a rough measure of the saddle's energy from the gas. RPBE has no dispersion term, so can put a state that dispersion binds, as it does a large adsorbed molecule, far too high. The methods' agreement is therefore also counted without it. A value “on a cluster” is a hybrid's on the slab, corrected to the named method on a cluster that is cut from it, and so isn't independent of that hybrid's."], "members": [{"member": "(001)-2×1, at the two atoms of one dimer (bare Ge and bare Ge)", "note": "Its own record lists a doubt.", "r²SCAN+rVV10": 0.06, "HSE06-D3(BJ)": 0.09, "rev-vdW-DF2": 0.02, "RPBE": 0.04, "ωB97M-V on a cluster": 0.15}, {"member": "(110), at two bonded surface atoms (bare Ge and bare Ge)", "r²SCAN+rVV10": 0.08, "HSE06-D3(BJ)": 0.14, "rev-vdW-DF2": 0.05, "RPBE": 0.09, "ωB97M-V on a cluster": 0.27}], "agreement": {"margin": 0.03, "all methods but RPBE and ωB97M-V on a cluster": {"on_each_member's_sign": {"agree": 1, "disagree": 0, "too_close_to_tell": 1}, "on_each_pair's_order": {"agree": 0, "disagree": 0, "too_close_to_tell": 1}}, "all methods": {"on_each_member's_sign": {"agree": 1, "disagree": 0, "too_close_to_tell": 1}, "on_each_pair's_order": {"agree": 0, "disagree": 0, "too_close_to_tell": 1}}, "HSE06-D3(BJ) against r²SCAN+rVV10": {"on_each_member's_sign": {"agree": 2, "disagree": 0}, "on_each_pair's_order": {"agree": 0, "disagree": 0, "too_close_to_tell": 1}, "mean_difference": 0.045, "mean_absolute_difference_as_percent_of_the_mean_size": 64.3, "mean_absolute_difference_in_changes_between_members_as_percent_of_their_mean_size": null}, "rev-vdW-DF2 against r²SCAN+rVV10": {"on_each_member's_sign": {"agree": 1, "disagree": 0, "too_close_to_tell": 1}, "on_each_pair's_order": {"agree": 0, "disagree": 0, "too_close_to_tell": 1}, "mean_difference": -0.035, "mean_absolute_difference_as_percent_of_the_mean_size": 50.0, "mean_absolute_difference_in_changes_between_members_as_percent_of_their_mean_size": null}, "RPBE against r²SCAN+rVV10": {"on_each_member's_sign": {"agree": 2, "disagree": 0}, "on_each_pair's_order": {"agree": 0, "disagree": 0, "too_close_to_tell": 1}, "mean_difference": -0.005, "mean_absolute_difference_as_percent_of_the_mean_size": 21.4, "mean_absolute_difference_in_changes_between_members_as_percent_of_their_mean_size": null}, "ωB97M-V on a cluster against r²SCAN+rVV10": {"on_each_member's_sign": {"agree": 2, "disagree": 0}, "on_each_pair's_order": {"agree": 0, "disagree": 0, "too_close_to_tell": 1}, "mean_difference": 0.14, "mean_absolute_difference_as_percent_of_the_mean_size": 200.0, "mean_absolute_difference_in_changes_between_members_as_percent_of_their_mean_size": null}}}, {"quantity": "the largest rise on the whole way from the reactants to the products, any desorption included, in eV", "methods_and_checks": ["Plane-wave PAW DFT on slabs in the DFT code, with no zero-point terms. A learned potential proposed the structures, r²SCAN+rVV10 converged them, and any other method is a single point on those. This sort of step missed our check against measurements. Against 3 measured activation energies of hydrides' and HCl's sticking on Si(001) and Ge(001), with zero-point terms added and the lowest of our mechanisms for each, r²SCAN+rVV10 was off by 0.33 eV on average (98% of their mean size), and too low in each. On the same structures the error was 0.26 eV (77%) in HSE06-D3(BJ), 0.21 eV (62%) in rev-vdW-DF2, 0.19 eV (57%) in RPBE. An apparent activation energy of sticking is only a rough measure of the saddle's energy from the gas. RPBE has no dispersion term, so can put a state that dispersion binds, as it does a large adsorbed molecule, far too high. The methods' agreement is therefore also counted without it. A value “on a cluster” is a hybrid's on the slab, corrected to the named method on a cluster that is cut from it, and so isn't independent of that hybrid's."], "members": [{"member": "(001)-2×1, at the two atoms of one dimer (bare Ge and bare Ge)", "note": "Its own record lists a doubt.", "r²SCAN+rVV10": 0.06, "HSE06-D3(BJ)": 0.09, "rev-vdW-DF2": 0.02, "RPBE": 0.07, "ωB97M-V on a cluster": 0.15}, {"member": "(110), at two bonded surface atoms (bare Ge and bare Ge)", "r²SCAN+rVV10": 0.08, "HSE06-D3(BJ)": 0.14, "rev-vdW-DF2": 0.05, "RPBE": 0.31, "ωB97M-V on a cluster": 0.27}], "agreement": {"margin": 0.03, "all methods but RPBE and ωB97M-V on a cluster": {"on_each_member's_sign": {"agree": 1, "disagree": 0, "too_close_to_tell": 1}, "on_each_pair's_order": {"agree": 0, "disagree": 0, "too_close_to_tell": 1}}, "all methods": {"on_each_member's_sign": {"agree": 1, "disagree": 0, "too_close_to_tell": 1}, "on_each_pair's_order": {"agree": 0, "disagree": 0, "too_close_to_tell": 1}}, "HSE06-D3(BJ) against r²SCAN+rVV10": {"on_each_member's_sign": {"agree": 2, "disagree": 0}, "on_each_pair's_order": {"agree": 0, "disagree": 0, "too_close_to_tell": 1}, "mean_difference": 0.045, "mean_absolute_difference_as_percent_of_the_mean_size": 64.3, "mean_absolute_difference_in_changes_between_members_as_percent_of_their_mean_size": null}, "rev-vdW-DF2 against r²SCAN+rVV10": {"on_each_member's_sign": {"agree": 1, "disagree": 0, "too_close_to_tell": 1}, "on_each_pair's_order": {"agree": 0, "disagree": 0, "too_close_to_tell": 1}, "mean_difference": -0.035, "mean_absolute_difference_as_percent_of_the_mean_size": 50.0, "mean_absolute_difference_in_changes_between_members_as_percent_of_their_mean_size": null}, "RPBE against r²SCAN+rVV10": {"on_each_member's_sign": {"agree": 2, "disagree": 0}, "on_each_pair's_order": {"agree": 0, "disagree": 0, "too_close_to_tell": 1}, "mean_difference": 0.12, "mean_absolute_difference_as_percent_of_the_mean_size": 171.4, "mean_absolute_difference_in_changes_between_members_as_percent_of_their_mean_size": null}, "ωB97M-V on a cluster against r²SCAN+rVV10": {"on_each_member's_sign": {"agree": 2, "disagree": 0}, "on_each_pair's_order": {"agree": 0, "disagree": 0, "too_close_to_tell": 1}, "mean_difference": 0.14, "mean_absolute_difference_as_percent_of_the_mean_size": 200.0, "mean_absolute_difference_in_changes_between_members_as_percent_of_their_mean_size": null}}}, {"quantity": "the saddle's energy from the gas, in eV", "methods_and_checks": ["Plane-wave PAW DFT on slabs in the DFT code, with no zero-point terms. A learned potential proposed the structures, r²SCAN+rVV10 converged them, and any other method is a single point on those. This sort of step missed our check against measurements. Against 3 measured activation energies of hydrides' and HCl's sticking on Si(001) and Ge(001), with zero-point terms added and the lowest of our mechanisms for each, r²SCAN+rVV10 was off by 0.33 eV on average (98% of their mean size), and too low in each. On the same structures the error was 0.26 eV (77%) in HSE06-D3(BJ), 0.21 eV (62%) in rev-vdW-DF2, 0.19 eV (57%) in RPBE. An apparent activation energy of sticking is only a rough measure of the saddle's energy from the gas. RPBE has no dispersion term, so can put a state that dispersion binds, as it does a large adsorbed molecule, far too high. The methods' agreement is therefore also counted without it. A value “on a cluster” is a hybrid's on the slab, corrected to the named method on a cluster that is cut from it, and so isn't independent of that hybrid's."], "members": [{"member": "(001)-2×1, at the two atoms of one dimer (bare Ge and bare Ge)", "note": "Its own record lists a doubt.", "r²SCAN+rVV10": -0.59, "HSE06-D3(BJ)": -0.67, "rev-vdW-DF2": -0.54, "RPBE": 0.07, "ωB97M-V on a cluster": -0.45}, {"member": "(110), at two bonded surface atoms (bare Ge and bare Ge)", "r²SCAN+rVV10": -0.48, "HSE06-D3(BJ)": -0.56, "rev-vdW-DF2": -0.43, "RPBE": 0.31, "ωB97M-V on a cluster": -0.32}], "agreement": {"margin": 0.03, "all methods but RPBE and ωB97M-V on a cluster": {"on_each_member's_sign": {"agree": 2, "disagree": 0}, "on_each_pair's_order": {"agree": 1, "disagree": 0}}, "all methods": {"on_each_member's_sign": {"agree": 0, "disagree": 2}, "on_each_pair's_order": {"agree": 1, "disagree": 0}}, "HSE06-D3(BJ) against r²SCAN+rVV10": {"on_each_member's_sign": {"agree": 2, "disagree": 0}, "on_each_pair's_order": {"agree": 1, "disagree": 0}, "mean_difference": -0.08, "mean_absolute_difference_as_percent_of_the_mean_size": 15.0, "mean_absolute_difference_in_changes_between_members_as_percent_of_their_mean_size": 0.0}, "rev-vdW-DF2 against r²SCAN+rVV10": {"on_each_member's_sign": {"agree": 2, "disagree": 0}, "on_each_pair's_order": {"agree": 1, "disagree": 0}, "mean_difference": 0.05, "mean_absolute_difference_as_percent_of_the_mean_size": 9.3, "mean_absolute_difference_in_changes_between_members_as_percent_of_their_mean_size": 0.0}, "RPBE against r²SCAN+rVV10": {"on_each_member's_sign": {"agree": 0, "disagree": 2}, "on_each_pair's_order": {"agree": 1, "disagree": 0}, "mean_difference": 0.725, "mean_absolute_difference_as_percent_of_the_mean_size": 135.5, "mean_absolute_difference_in_changes_between_members_as_percent_of_their_mean_size": 118.2}, "ωB97M-V on a cluster against r²SCAN+rVV10": {"on_each_member's_sign": {"agree": 2, "disagree": 0}, "on_each_pair's_order": {"agree": 1, "disagree": 0}, "mean_difference": 0.15, "mean_absolute_difference_as_percent_of_the_mean_size": 28.0, "mean_absolute_difference_in_changes_between_members_as_percent_of_their_mean_size": 18.2}}}, {"quantity": "the adsorption energy, in eV", "methods_and_checks": ["Plane-wave PAW DFT on slabs in the DFT code, with no zero-point terms. A learned potential proposed the structures, r²SCAN+rVV10 converged them, and any other method is a single point on those. This sort of step missed our check against measurements. Against 3 measured activation energies of hydrides' and HCl's sticking on Si(001) and Ge(001), with zero-point terms added and the lowest of our mechanisms for each, r²SCAN+rVV10 was off by 0.33 eV on average (98% of their mean size), and too low in each. On the same structures the error was 0.26 eV (77%) in HSE06-D3(BJ), 0.21 eV (62%) in rev-vdW-DF2, 0.19 eV (57%) in RPBE. An apparent activation energy of sticking is only a rough measure of the saddle's energy from the gas. RPBE has no dispersion term, so can put a state that dispersion binds, as it does a large adsorbed molecule, far too high. The methods' agreement is therefore also counted without it. A value “on a cluster” is a hybrid's on the slab, corrected to the named method on a cluster that is cut from it, and so isn't independent of that hybrid's."], "members": [{"member": "(001)-2×1, at the two atoms of one dimer (bare Ge and bare Ge)", "note": "Its own record lists a doubt.", "r²SCAN+rVV10": -0.65, "HSE06-D3(BJ)": -0.76, "rev-vdW-DF2": -0.56, "RPBE": 0.04, "ωB97M-V on a cluster": -0.61}, {"member": "(110), at two bonded surface atoms (bare Ge and bare Ge)", "r²SCAN+rVV10": -0.57, "HSE06-D3(BJ)": -0.7, "rev-vdW-DF2": -0.48, "RPBE": 0.22, "ωB97M-V on a cluster": -0.59}], "agreement": {"margin": 0.03, "all methods but RPBE and ωB97M-V on a cluster": {"on_each_member's_sign": {"agree": 2, "disagree": 0}, "on_each_pair's_order": {"agree": 1, "disagree": 0}}, "all methods": {"on_each_member's_sign": {"agree": 0, "disagree": 2}, "on_each_pair's_order": {"agree": 0, "disagree": 0, "too_close_to_tell": 1}}, "HSE06-D3(BJ) against r²SCAN+rVV10": {"on_each_member's_sign": {"agree": 2, "disagree": 0}, "on_each_pair's_order": {"agree": 1, "disagree": 0}, "mean_difference": -0.12, "mean_absolute_difference_as_percent_of_the_mean_size": 19.7, "mean_absolute_difference_in_changes_between_members_as_percent_of_their_mean_size": 25.0}, "rev-vdW-DF2 against r²SCAN+rVV10": {"on_each_member's_sign": {"agree": 2, "disagree": 0}, "on_each_pair's_order": {"agree": 1, "disagree": 0}, "mean_difference": 0.09, "mean_absolute_difference_as_percent_of_the_mean_size": 14.8, "mean_absolute_difference_in_changes_between_members_as_percent_of_their_mean_size": 0.0}, "RPBE against r²SCAN+rVV10": {"on_each_member's_sign": {"agree": 0, "disagree": 2}, "on_each_pair's_order": {"agree": 1, "disagree": 0}, "mean_difference": 0.74, "mean_absolute_difference_as_percent_of_the_mean_size": 121.3, "mean_absolute_difference_in_changes_between_members_as_percent_of_their_mean_size": 125.0}, "ωB97M-V on a cluster against r²SCAN+rVV10": {"on_each_member's_sign": {"agree": 2, "disagree": 0}, "on_each_pair's_order": {"agree": 0, "disagree": 0, "too_close_to_tell": 1}, "mean_difference": 0.01, "mean_absolute_difference_as_percent_of_the_mean_size": 4.9, "mean_absolute_difference_in_changes_between_members_as_percent_of_their_mean_size": 75.0}}}, {"quantity": "the reaction energy, in eV", "methods_and_checks": ["Plane-wave PAW DFT on slabs in the DFT code, with no zero-point terms. A learned potential proposed the structures, r²SCAN+rVV10 converged them, and any other method is a single point on those. This sort of step missed our check against measurements. Against 3 measured activation energies of hydrides' and HCl's sticking on Si(001) and Ge(001), with zero-point terms added and the lowest of our mechanisms for each, r²SCAN+rVV10 was off by 0.33 eV on average (98% of their mean size), and too low in each. On the same structures the error was 0.26 eV (77%) in HSE06-D3(BJ), 0.21 eV (62%) in rev-vdW-DF2, 0.19 eV (57%) in RPBE. An apparent activation energy of sticking is only a rough measure of the saddle's energy from the gas. RPBE has no dispersion term, so can put a state that dispersion binds, as it does a large adsorbed molecule, far too high. The methods' agreement is therefore also counted without it. A value “on a cluster” is a hybrid's on the slab, corrected to the named method on a cluster that is cut from it, and so isn't independent of that hybrid's."], "members": [{"member": "(001)-2×1, at the two atoms of one dimer (bare Ge and bare Ge)", "note": "Its own record lists a doubt.", "r²SCAN+rVV10": -2.5, "HSE06-D3(BJ)": -2.73, "rev-vdW-DF2": -2.08, "RPBE": -1.2, "ωB97M-V on a cluster": -2.68}, {"member": "(110), at two bonded surface atoms (bare Ge and bare Ge)", "r²SCAN+rVV10": -2.38, "HSE06-D3(BJ)": -2.62, "rev-vdW-DF2": -1.96, "RPBE": -1.05}], "agreement": {"margin": 0.03, "all methods but RPBE and ωB97M-V on a cluster": {"on_each_member's_sign": {"agree": 2, "disagree": 0}, "on_each_pair's_order": {"agree": 1, "disagree": 0}}, "all methods": {"on_each_member's_sign": {"agree": 2, "disagree": 0}, "on_each_pair's_order": {"agree": 1, "disagree": 0}}, "HSE06-D3(BJ) against r²SCAN+rVV10": {"on_each_member's_sign": {"agree": 2, "disagree": 0}, "on_each_pair's_order": {"agree": 1, "disagree": 0}, "mean_difference": -0.235, "mean_absolute_difference_as_percent_of_the_mean_size": 9.6, "mean_absolute_difference_in_changes_between_members_as_percent_of_their_mean_size": 8.3}, "rev-vdW-DF2 against r²SCAN+rVV10": {"on_each_member's_sign": {"agree": 2, "disagree": 0}, "on_each_pair's_order": {"agree": 1, "disagree": 0}, "mean_difference": 0.42, "mean_absolute_difference_as_percent_of_the_mean_size": 17.2, "mean_absolute_difference_in_changes_between_members_as_percent_of_their_mean_size": 0.0}, "RPBE against r²SCAN+rVV10": {"on_each_member's_sign": {"agree": 2, "disagree": 0}, "on_each_pair's_order": {"agree": 1, "disagree": 0}, "mean_difference": 1.31, "mean_absolute_difference_as_percent_of_the_mean_size": 53.9, "mean_absolute_difference_in_changes_between_members_as_percent_of_their_mean_size": 25.0}}}]}